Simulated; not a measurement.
{"formula": "SbSe2", "space_group": "C2/m", "property": "electric field gradients and quadrupole couplings", "method": {"name": "r²SCAN+rVV10", "program": "dft", "known_error": "In our tests on 74 crystals, 83 quadrupole couplings of various elements lay typically 10% from the measured ones, and within 25% four times in five, though small ones can be far off."}, "notes": ["The gradients are for atoms at rest. Vzz is the tensor's principal value of largest size. A coupling is the size of eQVzz/h, for the isotope's tabulated quadrupole moment Q (Stone, IAEA, INDC(NDS)-0833, 2021). A site's number counts its element's sites in the structure's order.", "Spin–orbit coupling is left out, which can move the gradients at and beside Sb. In our tests it moved some heavy elements' by next to nothing, and Bi's in Bi₂Se₃ by over half.", "The remaining notes are on the crystal's structure and ground state.", "Without spin–orbit coupling, a narrow gap in r²SCAN+rVV10 of a compound of Sb, Te, Hg or Tl can be too wide as well as too narrow."], "caution": "The crystal's structure or ground state is in some doubt; see the notes after the results.", "values": {"sites": {"Sb1": {"Vzz_1e21_V_per_m2": -18.1, "asymmetry": 0.11, "Vzz_axis": "towards a neighbouring Se", "isotope": "121Sb", "quadrupole_coupling_size_MHz": 237, "highest_NQR_line_MHz": 71.1}, "Sb2": {"Vzz_1e21_V_per_m2": -18.1, "asymmetry": 0.11, "Vzz_axis": "along c (towards a neighbouring Se)", "isotope": "121Sb", "quadrupole_coupling_size_MHz": 237, "highest_NQR_line_MHz": 70.9}, "Se1": {"Vzz_1e21_V_per_m2": 17.6, "asymmetry": 0.07}, "Se2": {"Vzz_1e21_V_per_m2": 19.9, "asymmetry": 0.08}, "Se3": {"Vzz_1e21_V_per_m2": 41.6, "asymmetry": 0.07}, "Se4": {"Vzz_1e21_V_per_m2": 43.1, "asymmetry": 0.05}}}, "structure": {"cell": {"a": 16.319, "b": 4.06, "c": 12.188, "beta": 125.35}, "sites": [["Sb", "4i", 0.1191, 0, 0.4163], ["Sb", "4i", 0.1879, 0, 0.076], ["Se", "4i", 0.1635, 0, 0.8455], ["Se", "4i", 0.2913, 0, 0.6509], ["Se", "4i", 0.4119, 0, 0.4441], ["Se", "4i", 0.4672, 0, 0.0652]], "relaxed_in": "r²SCAN+rVV10", "starting_structure": "a calculated one from the Alexandria database"}, "ground_state": {"method": "r²SCAN+rVV10", "program": "dft", "energy_above_hull_meV_per_atom": 0, "magnetic_order": "none"}, "notes_on_the_results": {"notes": ["By Löwdin's projections, Sb1's p orbital along the axis of Vzz holds 0.92 electrons, and the two across it 0.80 each on average; Sb2's p orbital along the axis of Vzz holds 0.91 electrons, and the two across it 0.79 each on average. These counts move charge from anions to cations, so they compare only between sites with like neighbours, and to about 0.03 electron. In our tests an imbalance of under 0.2 electron followed the gradient poorly.", "The remaining notes are on the crystal's structure and ground state.", "Learned potentials relaxed some other structures of this formula and put them higher, and DFT didn't calculate them, so one may still be lower."]}, "run_times": {"this_property": ["r²SCAN+rVV10 single point with electric field gradients (12 atoms, 120 k-points): 12 s on 16 vCPUs (AMD EPYC).", "r²SCAN+rVV10 single point (12 atoms, 120 k-points): 15 s on 16 vCPUs (AMD EPYC).", "Together these used 7.2 vCPU-minutes."]}}